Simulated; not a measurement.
{"formula": "KAg(NO3)2", "space_group": "P2_1/c", "property": "spin–orbit splittings at the band edges", "method": {"name": "r²SCAN with spin–orbit coupling", "program": "dft", "known_error": "In our tests on 11 semiconductors with no atom heavier than tellurium, r²SCAN's split-off energies were typically 5% under the measured ones (in Carrier and Wei, arXiv:cond-mat/0403409), while its gaps are usually too narrow, and its spin splittings have had only one test against measurement (Sakano et al., arXiv:1205.3005)."}, "notes": ["The bands, and so the gap, were made self-consistent with spin–orbit coupling, with no atom moved.", "The crystal has an inversion, which with time reversal keeps every level twofold, so no band's spins are split.", "Coordinates of k are in the reciprocal axes of the conventional cell.", "The remaining notes are on the crystal's structure and ground state.", "r²SCAN puts Cu's and Ag's filled d levels too high, so such a compound's gap is typically 0.8 to 1.5 eV too narrow, and can close."], "values": {"r²SCAN_gap_without_the_coupling_eV": 2.83, "r²SCAN_gap_with_the_coupling_eV": 2.78, "valence_top_at": "near k = (0.42, 0, −0.17)", "conduction_bottom_at": "zone-boundary point k = (0.5, 0, 0)", "valence_spin_splitting_meV": 0, "valence_spin_splitting_coefficient_α_eV_Å": 0, "conduction_spin_splitting_meV": 0, "conduction_spin_splitting_coefficient_α_eV_Å": 0}, "structure": {"cell": {"a": 8.128, "b": 4.94, "c": 13.762, "beta": 96.55}, "sites": [["K", "4e", 0.2388, 0.0482, 0.4362], ["Ag", "4e", 0.3002, 0.5829, 0.2203], ["N", "4e", 0.0569, 0.1385, 0.165], ["N", "4e", 0.4368, 0.0454, 0.1003], ["O", "4e", 0.0787, 0.5219, 0.3531], ["O", "4e", 0.0795, 0.1362, 0.6244], ["O", "4e", 0.1711, 0.0407, 0.2234], ["O", "4e", 0.3249, 0.534, 0.5379], ["O", "4e", 0.4749, 0.2096, 0.6075], ["O", "4e", 0.4871, 0.1244, 0.8414]], "relaxed_in": "r²SCAN", "starting_structure": "a measured one from the Crystallography Open Database"}, "ground_state": {"method": "r²SCAN", "program": "dft", "energy_above_hull_meV_per_atom": 0, "magnetic_order": "none"}, "notes_on_the_results": {"notes": ["Without the coupling, neither edge is a threefold level that lies clear of the other bands, so no split-off energy is given."]}, "run_times": {"this_property": ["r²SCAN+SOC single point with band energies (40 atoms, 18 k-points, with a search for the band edges over many further k-points): 33 s on 16 vCPUs (AMD EPYC)."]}}